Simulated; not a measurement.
{"formula": "Sr2V3O9", "space_group": "P2_1/c", "property": "relaxed structure and formation energy", "method": {"name": "r²SCAN+U (U = 1 eV on V)", "program": "dft", "known_error": "On oxides and halides with a U in our tests, it missed measured formation enthalpies by 0.03 eV per atom and volumes by 1% on average. Its competing phases and elements may have used any of our builds. Put on one zero, their energies agreed within 0.13 meV per atom in nine of ten, but about one magnetic run in fifty ended in another state."}, "notes": ["A learned potential took the relaxation's first steps, and DFT finished it. No distortion of lower symmetry was looked for, except any that an order of spins or orbitals brings, so the crystal may be unstable against one.", "The hull is built from a list of measured and predicted phases of these elements, in the same method. Most of those were relaxed by a learned potential and then loosely by DFT, which in a few left the potential's cell as it was.", "The energies of the metals with a U, and of O₂, F₂ and Cl₂, each have a shift that is fitted to measured formation enthalpies.", "A label such as Sr1 counts that element's sites, in the structure's order.", "The formation energy is relative to fcc Sr (ferromagnetic in r²SCAN, unlike the real metal; the moments lower that metal by about 8 meV per Sr atom), V's fitted energy and O₂'s fitted energy.", "Its gap is called direct or indirect in the zone of the magnetic cell, which is twice as large as the crystal's primitive cell and folds its bands.", "In our tests on six oxides and oxyhalides of Ti or V with one d electron, the gap in r²SCAN with a U was 0.1 to 0.7 eV too narrow in three, but about 0.8 too wide in the three whose measured gaps are only 0.1 to 0.2 eV.", "r²SCAN+U can choose the wrong magnetic order, or give one to a crystal that really has none.", "A U can give moments to a compound with one d electron that really has none, as it does the metal SrVO₃, and VO₂, whose ions really pair."], "caution": "Some of these results are doubtful; see the notes after them.", "values": {"formation_energy_eV_per_atom": -2.845, "energy_above_hull_meV_per_atom": 0, "band_gap_eV": 1.57, "gap_is_direct": true, "least_direct_gap_eV": 1.57, "density_g_per_cm3": 4.23, "volume_Å3_per_atom": 13.23, "magnetic_order": "antiferromagnetic", "kind_of_order_is_decided_in_this_method": true, "net_moment_μB_per_formula_unit": 0.0, "dimensions_of_bonding": 3, "is_polar": false, "nearest_neighbours_Å": {"V–O": 1.65, "Sr–O": 2.54}, "neighbours": {"Sr1": "8 O at 2.54 to 2.82 Å [2 more O at 3.32 to 3.38 Å]", "Sr2": "11 O (9 at 2.58 to 2.83 and 2 at 3.28 to 3.34 Å)", "V1 and V3": "4 O at 1.67 to 1.76 Å [VO₄ tetrahedron, angles 105 to 114°]", "V2": "6 O (1 at 1.65 and 5 at 1.97 to 2.19 Å) [VO₆ octahedron, uneven bonds, angles 77 to 101°]", "O1, O5 and O9": "2 V (1 at 1.65 to 1.73 and 1 at 1.98 to 2.19 Å) (133 to 144° apart) and 1 Sr at 2.67 to 2.82 Å", "O2": "1 V at 1.67 Å and 2 Sr at 2.66 and 2.71 Å", "O3 and O7": "1 V at 1.69 Å and 3 Sr at 2.58 to 2.75 Å", "O4 and O6": "2 V (1 at 1.76 and 1 at 1.97 to 1.98 Å) (122 to 130° apart) and 2 Sr at 2.54 to 2.83 Å", "O8": "1 V at 1.67 Å and 3 Sr (1 at 2.69, 1 at 2.70 and 1 at 3.28 Å)"}, "shortest_distances_of_other_pairs_Å": {"V–V": 3.28, "Sr–V": 3.32, "Sr–Sr": 3.8}, "lowest_mixture_of_other_formulas": [{"formula": "Sr2V2O7", "space_group": "P4_1", "share_of_atoms": 0.786, "formation_energy_eV_per_atom": -2.94}, {"formula": "VO2", "space_group": "P2_1/c", "share_of_atoms": 0.214, "formation_energy_eV_per_atom": -2.465, "structure_is_from": "our own calculations"}], "energy_above_that_mixture_meV_per_atom": -6}, "structure": {"cell": {"a": 6.96, "b": 16.252, "c": 7.291, "beta": 116.02}, "sites": [["Sr", "4e", 0.2479, 0.1254, 0.5004], ["Sr", "4e", 0.2497, 0.5483, 0.4968], ["V", "4e", 0.2492, 0.579, 0.9988], ["V", "4e", 0.25, 0.7445, 0.717], ["V", "4e", 0.2511, 0.1601, 0.0014], ["O", "4e", 0.0527, 0.2232, 0.8328], ["O", "4e", 0.0537, 0.5192, 0.8362], ["O", "4e", 0.1419, 0.0973, 0.1154], ["O", "4e", 0.1546, 0.6403, 0.1405], ["O", "4e", 0.2427, 0.7126, 0.4993], ["O", "4e", 0.3492, 0.6384, 0.8587], ["O", "4e", 0.3638, 0.0989, 0.8878], ["O", "4e", 0.4399, 0.518, 0.1626], ["O", "4e", 0.444, 0.2257, 0.1688]], "relaxed_in": "r²SCAN+U (U = 1 eV on V)", "before_relaxation": {"source": "a calculated one from the Alexandria database", "space_group": "P2_1/c", "cell": {"a": 7.082, "b": 16.497, "c": 7.381, "beta": 116.08}, "sites": [["Sr", "4e", 0.2493, 0.1252, 0.4999], ["Sr", "4e", 0.2496, 0.5496, 0.497], ["V", "4e", 0.2483, 0.5786, 0.9984], ["V", "4e", 0.2491, 0.7455, 0.7223], ["V", "4e", 0.2516, 0.1597, 0.0009], ["O", "4e", 0.053, 0.2235, 0.8336], ["O", "4e", 0.0539, 0.5181, 0.8346], ["O", "4e", 0.1435, 0.0968, 0.1172], ["O", "4e", 0.1517, 0.6397, 0.1402], ["O", "4e", 0.2436, 0.7141, 0.4983], ["O", "4e", 0.3493, 0.6379, 0.8575], ["O", "4e", 0.3623, 0.0979, 0.8851], ["O", "4e", 0.4398, 0.5177, 0.1635], ["O", "4e", 0.4454, 0.2258, 0.1664]]}}, "notes_on_the_results": {"notes": ["Through its 8 O, Sr1 shares faces with 2 Sr, edges with 2 Sr and 4 V, and corners with 4 V. Through its 11 O, Sr2 shares faces with 4 Sr, edges with 2 Sr and 5 V, and corners with 4 V. Through its 4 O, V1 shares edges with 3 Sr, and corners with 4 Sr and 2 V (V–O–V 122 to 130°). Through its 6 O, V2 shares edges with 4 Sr, and corners with 6 V (V–O–V 122 to 144°). Through its 4 O, V3 shares edges with 2 Sr, and corners with 4 Sr and 2 V (V–O–V 133 to 144°).", "Another structure of this formula, one from the Materials Project in space group Cc, is level with the crystal, and has nearly the same volume.", "Occupations of the d shells' natural orbitals, out of 1 for each spin, with U = 1 eV on V: V1, 0.37, 0.36, 0.34, 0.31, 0.27 in both spins; V2, majority 0.97, 0.36, 0.28, 0.26, 0.25 and minority 0.31, 0.25, 0.21, 0.20, 0.10; V3, 0.37, 0.35, 0.33, 0.30, 0.29 in both spins.", "The electrons with a U may settle in several states, and this is the lowest that a search found in this cell."]}, "run_times": {"relaxation_and_ground_state": ["The learned potential PET-OMat, first guess at the structure, which DFT may not use (56 atoms): 18 s on 4 vCPUs (AMD EPYC).", "r²SCAN+U single point, 22 runs: from 13 s (56 atoms, 16 k-points, light settings) to 3.7 min (56 atoms, 72 k-points, spin-polarised) on 16 vCPUs (AMD EPYC), summing to 25 min.", "r²SCAN+U search for the lowest filling of the orbitals (56 atoms, 4 k-points, spin-polarised, light settings): 4.2 min on 4 vCPUs (AMD EPYC).", "r²SCAN+U search for the lowest filling of the orbitals (112 atoms, 3 k-points, spin-polarised, light settings): 41 s on 16 vCPUs (AMD EPYC).", "r²SCAN+U relaxation (56 atoms, 16 k-points, spin-polarised, 7 steps): 81 s on 16 vCPUs (AMD EPYC).", "r²SCAN+U single point with band energies, 2 runs (112 atoms, 36 k-points, spin-polarised): 2.2 min (bands at 5 k-points) and 3.8 min (bands at 28 k-points) on 16 vCPUs (AMD EPYC).", "Together these used 9.1 vCPU-hours."]}}